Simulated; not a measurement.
{"formula": "SrCu3Ga2", "space_group": "P6/mmm", "property": "electric field gradients and quadrupole couplings", "method": {"name": "r²SCAN", "program": "dft", "known_error": "In our tests on 74 crystals, 83 quadrupole couplings of various elements lay typically 10% from the measured ones, and within 25% four times in five, though small ones can be far off."}, "notes": ["The gradients are for atoms at rest. Vzz is the tensor's principal value of largest size. A coupling is the size of eQVzz/h, for the isotope's tabulated quadrupole moment Q (Stone, IAEA, INDC(NDS)-0833, 2021)."], "caution": "Some of these results are doubtful; see the notes after them.", "values": {"sites": {"Sr": {"Vzz_1e21_V_per_m2": 1.39, "asymmetry": 0.0, "isotope": "87Sr", "quadrupole_coupling_size_MHz": 10.3, "highest_NQR_line_MHz": 1.71}, "Cu": {"Vzz_1e21_V_per_m2": 0.93, "asymmetry": 0.35, "Vzz_axis": "at right angles to c", "isotope": "63Cu", "quadrupole_coupling_size_MHz": 4.95, "highest_NQR_line_MHz": 2.52}, "Ga": {"Vzz_1e21_V_per_m2": -7.26, "asymmetry": 0.0, "isotope": "69Ga", "quadrupole_coupling_size_MHz": 30.0, "highest_NQR_line_MHz": 15.0}}}, "structure": {"cell": {"a": 5.446, "c": 3.972}, "sites": [["Sr", "1a", 0, 0, 0], ["Cu", "3g", 0.5, 0, 0.5], ["Ga", "2c", "1/3", "2/3", 0]], "relaxed_in": "r²SCAN", "starting_structure": "a calculated one from the Alexandria database"}, "ground_state": {"method": "r²SCAN", "program": "dft", "energy_above_hull_meV_per_atom": 84, "magnetic_order": "none"}, "notes_on_the_results": {"notes": ["By Löwdin's projections, Cu's d orbitals hold 9.72 electrons, and dxy + dx²−y² − (dxz + dyz)/2 − dz² is −0.05, with z along the axis of Vzz. These counts move charge from anions to cations, so they compare only between sites with like neighbours, and to about 0.03 electron. A positive imbalance makes Vzz more positive, but uneven p orbitals, which aren't counted, often outweigh it.", "At Sr and Ga, a coarser mesh of k-points may change the gradient by up to a quarter, or by 0.04 × 10²¹ V/m² where it is small.", "The remaining notes are on the crystal's structure and ground state.", "Another structure of this formula, one from Alexandria in space group Cmcm, lies 42 meV per atom below the crystal."]}, "run_times": {"this_property": ["r²SCAN single point with electric field gradients, 2 runs (6 atoms): 26 s (2,304 k-points) and 43 s (4,725 k-points) on 4 vCPUs (Intel Xeon).", "r²SCAN single point (6 atoms, 1,053 k-points): 21 s on 4 vCPUs (Intel Xeon).", "Together these used 6.0 vCPU-minutes."]}}